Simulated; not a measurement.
{"formula": "NpOsSi", "space_group": "Pnma", "property": "Bader charges", "method": {"name": "r²SCAN, with Bader's analysis of the density", "program": "our DFT code", "known_error": "In our tests on over 100 crystals, our DFT code's and VASP's mean charges of an element differed by 0.01 e in the median, and by about 0.3 e at most, in perchlorates, where our DFT code's match a calculation with all the electrons."}, "notes": ["A Bader charge is not an oxidation state: in a salt it's usually smaller, and in an alloy it also counts how the atoms share the space.", "Our own script averages the atoms' charges, and gives any maximum of the density on a bond between two like atoms of a non-metal or metalloid to those atoms.", "Electrons between the atoms, as in an electride, count as an atom's unless the density has a maximum there.", "The values leave out spin–orbit coupling.", "The remaining notes are on the crystal's structure and ground state.", "A partly filled 5f shell has several states in r²SCAN, and a calculation can end in one that is up to 0.1 eV per atom above the lowest, with another gap and another ranking of the magnetic orders. In our tests, r²SCAN's volumes for metals with moments on uranium, plutonium or americium ran from 6% too small to 15% too large.", "The ground state's moments on neptunium are the spins alone, without the orbital moments that spin–orbit coupling brings. The real moments on neptunium, and their order, may be quite different, and in many such metals they vanish.", "DFT can miss strong correlation in the 5f bands of neptunium, so the real states at the Fermi level may be quite different.", "r²SCAN can give a metal moments that are too large, or that the real one lacks, and can choose the wrong order."], "caution": "The crystal's structure or ground state is in some doubt; see the notes after the results.", "values": {"mean_charges_e": {"Np": 1.27, "Os": -1.42, "Si": 0.14}, "mean_basin_volumes_Å3": {"Np": 19.1, "Os": 21.0, "Si": 13.4}}, "structure": {"cell": {"a": 7.222, "b": 4.321, "c": 6.862}, "sites": [["Np", "4c", 0.0207, 0.25, 0.1728], ["Os", "4c", 0.3565, 0.25, 0.9294], ["Si", "4c", 0.1954, 0.25, 0.6115]], "relaxed_in": "r²SCAN", "starting_structure": "a calculated one from the Alexandria database"}, "ground_state": {"method": "r²SCAN", "program": "our DFT code", "energy_above_hull_meV_per_atom": 0, "magnetic_order": "antiferromagnetic"}, "notes_on_the_results": {"notes": ["The remaining notes are on the crystal's structure and ground state.", "In its magnetic order, a distortion strains the crystal by up to 0.3%, which is averaged out in the structure that is given."]}, "run_times": {"this_property": ["Our DFT code, r²SCAN single point with Bader charges (24 atoms, 216 k-points, spin-polarised): 8.4 min on 16 vCPUs (Intel Xeon)."]}}